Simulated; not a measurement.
{"formula": "Li6O(AsO4)Br", "space_group": "F-43m", "property": "relaxed structure and formation energy", "method": {"name": "r²SCAN", "program": "dft", "known_error": "On oxides and halides in our tests, it missed measured formation enthalpies by 0.07 eV per atom and volumes by 1% on average. Its competing phases and elements may have used any of our builds. Put on one zero, their energies agreed within 0.13 meV per atom in nine of ten, but about one magnetic run in fifty ended in another state."}, "notes": ["A learned potential took the relaxation's first steps, and DFT finished it. No distortion of lower symmetry was looked for, except any that an order of spins or orbitals brings, so the crystal may be unstable against one.", "The hull is built from a list of measured and predicted phases of these elements, in the same method. Most of those were relaxed by a learned potential and then loosely by DFT, which in a few left the potential's cell as it was.", "A label such as O1 counts that element's sites, in the structure's order.", "Our list of phases has no other structure of this formula, so none was compared.", "The gap in r²SCAN is typically 20 to 30% too narrow, by our tests."], "values": {"formation_energy_eV_per_atom": -2.0, "energy_above_hull_meV_per_atom": 10, "cohesive_energy_eV_per_atom": 4.14, "band_gap_eV": 4.6, "gap_is_direct": true, "least_direct_gap_eV": 4.6, "density_g_per_cm3": 3.07, "volume_Å3_per_atom": 11.52, "magnetic_order": "none", "dimensions_of_bonding": 3, "is_polar": false, "nearest_neighbours_Å": {"As–O": 1.69, "Li–O": 1.95, "Li–Br": 2.98}, "neighbours": {"Li": "3 O (2 at 1.95 and 1 at 1.97 Å), 4 Li at 2.78 Å and 2 Br at 2.98 Å [LiO₃Br₂ trigonal bipyramid]", "As": "4 O at 1.69 Å [AsO₄ tetrahedron]", "O1": "6 Li at 1.97 Å", "O2": "1 As at 1.69 Å and 3 Li at 1.95 Å", "Br": "12 Li at 2.98 Å"}, "shortest_distances_of_other_pairs_Å": {"Li–As": 2.98}, "lowest_mixture_of_other_formulas": [{"formula": "Li3AsO4", "space_group": "Pmn2_1", "share_of_atoms": 0.615, "formation_energy_eV_per_atom": -2.087, "structure_is_from": "the Materials Project"}, {"formula": "Li2O", "space_group": "Fm-3m", "share_of_atoms": 0.231, "formation_energy_eV_per_atom": -1.982, "structure_is_from": "the Materials Project"}, {"formula": "LiBr", "space_group": "P6_3mc", "share_of_atoms": 0.154, "formation_energy_eV_per_atom": -1.743, "structure_is_from": "the Materials Project"}], "energy_above_that_mixture_meV_per_atom": 10}, "structure": {"cell": {"a": 8.43}, "sites": [["Li", "24f", 0.2334, 0, 0], ["As", "4c", 0.25, 0.25, 0.25], ["O", "4a", 0, 0, 0], ["O", "16e", 0.3657, 0.3657, 0.3657], ["Br", "4d", 0.75, 0.75, 0.75]], "relaxed_in": "r²SCAN", "before_relaxation": {"source": "a calculated one, made by putting other elements into a structure from the Materials Project or the Crystallography Open Database and relaxing it with the learned potential PET-OMat", "space_group": "F-43m", "cell": {"a": 8.529}, "sites": [["Li", "24f", 0.233, 0, 0], ["As", "4c", 0.25, 0.25, 0.25], ["O", "4a", 0, 0, 0], ["O", "16e", 0.3667, 0.3667, 0.3667], ["Br", "4d", 0.75, 0.75, 0.75]]}}, "notes_on_the_results": {"notes": ["Through its 3 O and 2 Br, Li shares edges with 8 Li, and corners with 15 Li (Li–O/Br–Li 90 to 180°) and 2 As. Through its 4 O, As shares corners with 12 Li.", "The formation energy is relative to bcc Li, black As (not its usual form), O₂ molecules and solid Br₂.", "The LiBr in the mixture lies 7 meV per atom below its usual form, which is in space group Fm-3m (COD 9008664).", "No moments survive from a start with parallel spins.", "The band gap is direct, at Γ."]}, "run_times": {"relaxation_and_ground_state": ["The learned potential PET-MAD, first guess at the structure, which DFT may not use (13 atoms): 9 s on 4 vCPUs (Intel Xeon).", "r²SCAN single point (13 atoms, 4×4×4 k-mesh, spin-polarised): 8 s on 4 vCPUs (Intel Xeon 6975P-C).", "r²SCAN relaxation, 2 runs (13 atoms): 8 s (7×7×7 k-mesh, 2 steps) and 9 s (4×4×4 k-mesh, 6 steps) on 4 vCPUs (Intel Xeon 6975P-C).", "r²SCAN single point with band energies, 2 runs (13 atoms, 4×4×4 k-mesh): 6 s (bands at 2 k-points) and 9 s (bands at 32 k-points) on 4 vCPUs (Intel Xeon 6975P-C).", "Together these used 3.3 vCPU-minutes."]}}